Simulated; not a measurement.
{"title": "the dangling bond of (*C)₃Si• taking F from CHF₃, on 4H-SiC(0001), with one H on each top Si atom", "sort": "a dangling bond's halogenation", "process": "chemical etching, by neutral molecules or atoms in a vacuum, with no ions, light or solvent", "equation": "(*C)₃Si• + CHF₃(g) → (*C)₃SiF + CHF₂(g)", "notation": "A star marks an atom that is bound to the rest of the solid, a dot a dangling bond, and (g) one molecule or atom in the gas.", "surface": "4H-SiC(0001), with one H on each top Si atom. On the reacting Si atom, H was taken off, which leaves a dangling bond.", "molecules": ["CHF₃, trifluoromethane"], "series": [{"series": "A dangling bond takes a halogen from a molecule (the surface: 4H-SiC(0001), with one H on each top Si atom; the site: 1; the atom's end groups: none; the atom's bonds to the solid: 3)", "what_changes": "the etchant", "here": "CHF₃"}, {"series": "A dangling bond takes a halogen from a molecule (the etchant: CHF₃; the atom's end groups: none; the atom's bonds to the solid: 3)", "what_changes": "the surface and its site", "here": "4H-SiC(0001), with one H on each top Si atom; site 1; (*C)₃Si"}], "method": {"slab": "The slab was cut from the bulk crystal, with 4 bilayers and an H-capped back. The lowest bilayer and its H are held. For this record DFT relaxed all but the 36 held atoms of the slab's 119 (Si₄₈C₄₈H₂₃), in a periodic cell of 10.65 by 10.65 Å at 120° (0.98 nm²) that is 27.5 Å high. The cell's sides and the held atoms' places were set beforehand, with our DFT code, another plane-wave PAW code.", "dft": "Plane-wave PAW DFT in VASP 6.6.1, with a cutoff of 500 eV, the Γ point alone, Gaussian smearing of 0.01 eV and a dipole correction. Each gas is one molecule in a box, at the same cutoff. The PAW datasets are VASP's C_GW_new, F_GW_new, H_GW and Si, whose projectors are applied in real space on slabs. Structures were converged on r²SCAN+rVV10's own forces, to 0.03 eV/Å unless a doubt says otherwise, by our optimiser, in which a learned potential only chooses the next point. Each energy is then a single point from a fresh start, with its total moment held at a whole number. Where a closed shell on a slab had orbitals that polarise easily, or a narrow gap, a start with opposed moments was tried too, and a triplet if that won, if the gap was narrow or, in r²SCAN+rVV10, if one atom had filled and empty levels close together. A molecule with a small gap was tried at other total moments. Other methods began from r²SCAN+rVV10's moments, and on a slab kept an open shell's total. The lowest state is given, and that search can miss a lower one. The values in HSE06-D3(BJ), rev-vdW-DF2 and RPBE are such single points on r²SCAN+rVV10's structures, and not those methods' own minima or saddles. RPBE has no dispersion term, so can put a state that dispersion binds, as it does a large adsorbed molecule, far too high. The values on a finer k-mesh are single points on the same structures. Short launches in RPBE start each run, seed its spins, and print the charges of r²SCAN+rVV10's orbitals, which they then hold still. Their energies and forces, of which VASP can warn, aren't used. HSE06's exact exchange is on VASP's coarser grid (PRECFOCK = Fast), which by an estimate puts about 1% of such cases off by 0.02 to 0.05 eV, or over 10% of a small value.", "search": "Paths were searched with the potential PET-MAD (PET-MAD-S 1.6, learned from r²SCAN without spin), with D3(BJ) added. From 1 choice of reacting atoms it relaxed 111 poses with the bonds half made, tried to climb from 16 of them to saddles, and drove the bonds from 10 other starts, and found 25 paths, repeats included. 4 of the lowest paths were then tried in DFT. The record gives one that runs downhill from the gas if there is one, and otherwise the lowest, preferring those without side reactions. Each saddle has a negative curvature in DFT, and was followed down on both sides. A lower path, or another reaction altogether, may exist. Any barrier between the gas and the path's start wasn't searched for in DFT. Beside those counts, a second search from 37 new starts, with another learned potential, offered DFT two further paths. The lowest product was also sought by a second search, from new starts.", "clusters": "A value “on a cluster” is the slab's in HSE06-D3(BJ), plus the named method's less HSE06-D3(BJ)'s on C4H10F3Si, which is cut from each structure around the reacting atoms, with H on its 9 cut bonds. A gas is its own cluster. Those runs are PySCF's, all-electron and scalar-relativistic (X2C), with density fitting and no counterpoise correction. The functionals are in x2c-TZVPPall with added diffuse functions, and the VV10 and rVV10 terms are evaluated on densities that were converged without them. CCSD(T) is on restricted Hartree–Fock orbitals in x2c-TZVPPall, with a frozen core, and without the empty natural orbitals that MP2 and HSE06 hardly fill. MP2 adds those orbitals and the step to x2c-QZVPPall with diffuse functions, without extrapolating. Whatever the cluster leaves out, such as most of a molecule's binding by dispersion, stays the hybrid's. As a test of the cut, the change from r²SCAN+rVV10 to HSE06-D3(BJ) in the barrier differs by 0.00 eV between cluster and slab, or 0% of that value. In six steps of deposition, ωB97M-V's values on a cluster lay a mean 0.07 eV (6%) from its values on the whole slab in our DFT code, mostly binding more, and 0.19 eV (25%) for one adsorption.", "zero_point_terms": "They are harmonic, from the vibrations of 9 atoms at and around the reacting bonds, with all the others held. DFT's are from central differences of 0.03 Å, which soften the turning of an X–H, so that a free H₂'s or HF's reads up to about 200i cm⁻¹. "}, "known_errors": ["For five abstractions of H from silanes and germane by H or Br atoms in the gas, whose measured activation energies are 0.03 to 0.22 eV, r²SCAN+rVV10 and HSE06-D3(BJ) gave no barrier, and CCSD(T) on r²SCAN+rVV10's paths was 67% too low, so all missed our mark. These checks, and any counts of repeated searches, are from calculations in our DFT code, another code. The quickest 26 of 28 steps that were searched afresh in both codes had the same sort of outcome, though in one a search found only a part of the path. Their r²SCAN+rVV10 barriers and other energies differed by a mean 0.018 eV (under 2%), and by at most 0.05 eV but for two reaction energies (0.13 and 0.28 eV), whose searches probably found different products. The other 2 weren't compared.", "In a random 44 steps with a whole barrier, a harder search from another seed moved that by a mean 0.04 eV (3%), and lowered no highest saddle by over 0.05 eV, but in two it found only a barrier 0.3 or 0.5 eV (5 or 48%) higher. Of eight with a partial or stray path, it lowered one by 1.05 eV (75% of those barriers' mean). Of 11 with no barrier, it gave a saddle in one. ", "Energies are electronic ones, extrapolated to no smearing, with no zero-point, thermal or entropy terms and no spin–orbit coupling. They hold for this slab and coverage, and the slab's size wasn't varied for this case."], "doubts": ["Semilocal DFT spreads an unpaired electron too widely, which usually lowers a radical's barriers, and can remove them."], "reacting_bonds": {"mechanism_searched": "The reacting Si atom takes F from the molecule, whose rest leaves as a radical. Its taking H instead wasn't searched, and may be easier.", "site_and_mechanism": "directly", "bonds_to_form": ["Si85–F122"], "bonds_to_break": ["F122–C120"]}, "outcome": "One saddle was found on the path.", "values": [{"quantity": "barrier", "definition": "The energy of the saddle less that of the path's start.", "eV": {"r²SCAN+rVV10": 0.97, "CCSD(T) on a cluster": 1.42, "HSE06-D3(BJ)": 1.19, "rev-vdW-DF2": 0.78, "RPBE": 0.99, "ωB97M-V on a cluster": 1.22, "r²SCAN+rVV10 on a finer k-mesh": 1.0}, "agreement": "The slab's 3 methods with dispersion span 0.41 eV, or 42% of r²SCAN+rVV10's value.", "zero_point_term_to_add_eV": {"r²SCAN+rVV10": -0.07}}, {"quantity": "saddle's energy from the gas", "definition": "The energy of the saddle less that of the reactants apart. It's negative where the saddle lies below the gas's level.", "eV": {"r²SCAN+rVV10": 0.83, "CCSD(T) on a cluster": 1.3, "HSE06-D3(BJ)": 1.05, "rev-vdW-DF2": 0.65, "RPBE": 1.06, "ωB97M-V on a cluster": 1.09, "r²SCAN+rVV10 on a finer k-mesh": 0.86}, "agreement": "The slab's 3 methods with dispersion agree on the sign, and span 0.40 eV, or 48% of r²SCAN+rVV10's value. RPBE, without dispersion, has the same sign as r²SCAN+rVV10.", "zero_point_term_to_add_eV": {"r²SCAN+rVV10": -0.06}}, {"quantity": "reverse barrier", "definition": "The energy of the saddle less that of the path's end.", "eV": {"r²SCAN+rVV10": 2.18, "CCSD(T) on a cluster": 2.67, "HSE06-D3(BJ)": 2.29, "rev-vdW-DF2": 1.82, "RPBE": 1.93, "ωB97M-V on a cluster": 2.5, "r²SCAN+rVV10 on a finer k-mesh": 2.21}, "agreement": "The slab's 3 methods with dispersion span 0.47 eV, or 22% of r²SCAN+rVV10's value.", "zero_point_term_to_add_eV": {"r²SCAN+rVV10": -0.01}}, {"quantity": "largest rise", "definition": "Each method's own largest rise from one state to a later one, between the reactants and the products, among the states that it calculated. In r²SCAN+rVV10 it's from the path's start to the saddle.", "eV": {"r²SCAN+rVV10": 0.97, "CCSD(T) on a cluster": 1.42, "HSE06-D3(BJ)": 1.19, "rev-vdW-DF2": 0.78, "RPBE": 1.06, "ωB97M-V on a cluster": 1.22, "r²SCAN+rVV10 on a finer k-mesh": 1.0}, "agreement": "The slab's 3 methods with dispersion span 0.41 eV, or 42% of r²SCAN+rVV10's value.", "zero_point_term_to_add_eV": {"r²SCAN+rVV10": -0.07}}, {"quantity": "adsorption energy", "definition": "The energy of the path's start less that of the reactants apart. It's negative where the gas binds, before it reacts. Only places near the reacting sites were searched.", "eV": {"r²SCAN+rVV10": -0.14, "CCSD(T) on a cluster": -0.13, "HSE06-D3(BJ)": -0.14, "rev-vdW-DF2": -0.13, "RPBE": 0.07, "ωB97M-V on a cluster": -0.12, "r²SCAN+rVV10 on a finer k-mesh": -0.14}, "agreement": "The slab's 3 methods with dispersion agree on the sign, and span 0.01 eV, or 7% of r²SCAN+rVV10's value. RPBE, without dispersion, has the opposite sign to r²SCAN+rVV10.", "zero_point_term_to_add_eV": {"r²SCAN+rVV10": 0.01}}, {"quantity": "reaction energy", "definition": "The energy of the products apart less that of the reactants apart. It's negative where the step releases energy. The surface after was relaxed from this path's end, and may not be in its lowest form.", "eV": {"r²SCAN+rVV10": -1.2, "CCSD(T) on a cluster": -1.24, "HSE06-D3(BJ)": -1.1, "rev-vdW-DF2": -1.03, "RPBE": -0.96, "ωB97M-V on a cluster": -1.26, "r²SCAN+rVV10 on a finer k-mesh": -1.2}, "agreement": "The slab's 3 methods with dispersion agree on the sign, and span 0.17 eV, or 14% of r²SCAN+rVV10's value. RPBE, without dispersion, has the same sign as r²SCAN+rVV10.", "zero_point_term_to_add_eV": {"r²SCAN+rVV10": -0.07}}, {"quantity": "reaction energy before anything leaves", "definition": "The energy of the path's end less that of the reactants apart.", "eV": {"r²SCAN+rVV10": -1.35, "CCSD(T) on a cluster": -1.38, "HSE06-D3(BJ)": -1.24, "rev-vdW-DF2": -1.16, "RPBE": -0.88, "ωB97M-V on a cluster": -1.4, "r²SCAN+rVV10 on a finer k-mesh": -1.35}, "agreement": "The slab's 3 methods with dispersion agree on the sign, and span 0.19 eV, or 14% of r²SCAN+rVV10's value. RPBE, without dispersion, has the same sign as r²SCAN+rVV10.", "zero_point_term_to_add_eV": {"r²SCAN+rVV10": -0.06}}, {"quantity": "desorption energy of what leaves", "definition": "The energy of the products apart less that of the path's end. It includes the surface's relaxation afterwards, and no barrier to it was searched for.", "eV": {"r²SCAN+rVV10": 0.15, "CCSD(T) on a cluster": 0.13, "HSE06-D3(BJ)": 0.14, "rev-vdW-DF2": 0.13, "RPBE": -0.08, "ωB97M-V on a cluster": 0.14, "r²SCAN+rVV10 on a finer k-mesh": 0.15}, "agreement": "The slab's 3 methods with dispersion agree on the sign, and span 0.02 eV, or 13% of r²SCAN+rVV10's value. RPBE, without dispersion, has the opposite sign to r²SCAN+rVV10.", "zero_point_term_to_add_eV": {"r²SCAN+rVV10": -0.02}}], "rate_constants": {"about": "log₁₀ of rates in s⁻¹ over one saddle at one site, by harmonic transition-state theory. Each takes its method's energies, and r²SCAN+rVV10's quantum vibrations of the atoms that the zero-point terms cover, with those under 50 cm⁻¹ raised to that. The spread is that of the methods with dispersion. It isn't the whole error, since tunnelling, other paths, anharmonic motion and the other atoms' entropy are left out. None is given where a barrier is too low for the theory, or from a molecule that the method binds by under 3kT. They haven't been checked against measurements, and aren't rates of growth or etching.", "tables": [{"of": "From the gas over the saddle. It's for a free site and an ideal gas at 1 Torr, and holds while adsorbed molecules mostly desorb again. None is given where they would mostly fill the site.", "rates": [{"celsius": 25, "log10_per_second": {"r²SCAN+rVV10": -11.4, "CCSD(T) on a cluster": -19.3, "HSE06-D3(BJ)": -15.2, "rev-vdW-DF2": -8.4, "RPBE": -15.3, "ωB97M-V on a cluster": -15.9}, "spread_in_decades": 10.9}, {"celsius": 250, "log10_per_second": {"r²SCAN+rVV10": -5.3, "CCSD(T) on a cluster": -9.8, "HSE06-D3(BJ)": -7.4, "rev-vdW-DF2": -3.6, "RPBE": -7.5, "ωB97M-V on a cluster": -7.8}, "spread_in_decades": 6.2}, {"celsius": 600, "log10_per_second": {"r²SCAN+rVV10": -1.8, "CCSD(T) on a cluster": -4.4, "HSE06-D3(BJ)": -3.0, "rev-vdW-DF2": -0.7, "RPBE": -3.1, "ωB97M-V on a cluster": -3.3}, "spread_in_decades": 3.7}]}, {"of": "From the path's start over the saddle. The molecule can desorb instead, so this doesn't rank gases by how readily they react.", "rates": [{"celsius": 25, "log10_per_second": {"r²SCAN+rVV10": -3.2, "CCSD(T) on a cluster": -10.8, "HSE06-D3(BJ)": -6.9, "rev-vdW-DF2": 0.0, "RPBE": null, "ωB97M-V on a cluster": -7.3}, "spread_in_decades": 10.8}]}, {"of": "Backwards from the path's end over the saddle. The molecule can desorb instead, so this doesn't rank gases by how readily they react.", "rates": [{"celsius": 25, "log10_per_second": {"r²SCAN+rVV10": -24.8, "CCSD(T) on a cluster": -33.1, "HSE06-D3(BJ)": -26.6, "rev-vdW-DF2": -18.6, "RPBE": null, "ωB97M-V on a cluster": -30.1}, "spread_in_decades": 14.5}]}]}, "notes": ["A separate search over sites and conformers found no product of this equation alone that lies more than 0.05 eV below this path's."], "states": {"about": "All of these are r²SCAN+rVV10's, unless a key names another method. An atom's number is its place in the cell, and a bonded neighbour is any atom within about 1.3 times the sum of the covalent radii, which at a saddle can be a mere contact. Energies count from the surface before the step, with any arriving gas far away. An imaginary wavenumber is from DFT's curvature along a direction that the optimiser's model gave, so its size is roughly a lower limit. Stiff vibrations are the harmonic ones above 1300 cm⁻¹, of the atoms around the reacting bonds alone. An atom's moment is that within its Voronoi cell. A slab's gap and edges are those of the whole thin slab at its k-points, surface states and underside included, so they aren't the material's own. Where a molecule has no bound empty level, its LUMO is a state of its box. The dipole is the whole cell's, and is positive where its positive end is on top. Bader's charges are from VASP's smooth valence density, in basins that critic2 found, and in tests lay up to 0.23 e from those of our DFT code (about 6% of Si's, and 10% of H's). ", "in_order": [{"state": "the surface before the step", "is": "a minimum", "bonded_neighbours_Å": {"Si85": "C82 1.88, C73 1.88, C83 1.88"}, "bader_charges_e": {"Si85": 2.06}, "moments_muB": {"cell": 1.0, "Si85": 0.64}, "gap_eV": {"r²SCAN+rVV10": 1.74, "HSE06-D3(BJ)": 2.21}, "band_edges_from_the_vacuum_eV": {"r²SCAN+rVV10": {"highest_filled": -5.37, "lowest_empty": -3.63}, "HSE06-D3(BJ)": {"highest_filled": -5.63, "lowest_empty": -3.42}}, "dipole_e_Å": -1.04}, {"state": "the arriving gas", "is": "a molecule of CHF₃", "lengths_Å": {"F122–C120": 1.34}, "stiff_vibrations_per_cm": [1368, 1372, 3106], "bonded_neighbours_Å": {"C120": "H121 1.09, F122 1.34, F124 1.34, F123 1.34", "F122": "C120 1.34"}, "bader_charges_e": {"C120": 1.88, "F122": -0.67}, "homo_lumo_gap_eV": {"r²SCAN+rVV10": 9.81, "HSE06-D3(BJ)": 10.62}}, {"state": "the path's start", "is": "a minimum", "energy_eV": -0.14, "lengths_Å": {"Si85–F122": 3.56, "F122–C120": 1.34}, "stiff_vibrations_per_cm": [1362, 1369, 3100], "bonded_neighbours_Å": {"Si85": "C73 1.88, C83 1.88, C82 1.88", "C120": "H121 1.09, F123 1.34, F124 1.34, F122 1.34", "F122": "C120 1.34"}, "bader_charges_e": {"Si85": 2.08, "C120": 1.86, "F122": -0.68, "sum over the atoms from the gas": -0.02}, "moments_muB": {"cell": 1.0, "Si85": 0.62}, "gap_eV": {"r²SCAN+rVV10": 1.7, "HSE06-D3(BJ)": 2.17}, "dipole_e_Å": -1.21}, {"state": "the saddle", "is": "a saddle", "energy_eV": 0.83, "lengths_Å": {"Si85–F122": 2.1, "F122–C120": 1.66}, "angles_deg": {"C120–F122–Si85": 169}, "imaginary_wavenumber_per_cm": 699, "stiff_vibrations_per_cm": [1362, 3163], "bonded_neighbours_Å": {"Si85": "C83 1.87, C82 1.87, C73 1.87, F122 2.10", "C120": "H121 1.09, F123 1.31, F124 1.31, F122 1.66", "F122": "C120 1.66, Si85 2.10"}, "bader_charges_e": {"Si85": 2.44, "C120": 1.55, "F122": -0.67}, "moments_muB": {"cell": 1.0, "Si85": 0.32, "C120": 0.24}, "gap_eV": {"r²SCAN+rVV10": 0.72, "HSE06-D3(BJ)": 0.99}, "dipole_e_Å": -0.83}, {"state": "the path's end", "is": "a minimum", "energy_eV": -1.35, "lengths_Å": {"Si85–F122": 1.61, "F122–C120": 3.04}, "stiff_vibrations_per_cm": [1315, 3093], "bonded_neighbours_Å": {"Si85": "F122 1.61, C83 1.86, C82 1.86, C73 1.86", "C120": "H121 1.09, F123 1.33, F124 1.33", "F122": "Si85 1.61"}, "bader_charges_e": {"Si85": 2.92, "C120": 1.2, "F122": -0.86}, "moments_muB": {"cell": 1.0, "C120": 0.7}, "gap_eV": {"r²SCAN+rVV10": 2.24, "HSE06-D3(BJ)": 3.24}, "dipole_e_Å": -1.09}, {"state": "the surface after the step", "is": "a minimum", "lengths_Å": {"Si85–F122": 1.61}, "bonded_neighbours_Å": {"Si85": "F122 1.61, C82 1.86, C73 1.86, C83 1.86", "F122": "Si85 1.61"}, "bader_charges_e": {"Si85": 2.92, "F122": -0.86}, "gap_eV": {"r²SCAN+rVV10": 2.82, "HSE06-D3(BJ)": 3.42}, "band_edges_from_the_vacuum_eV": {"r²SCAN+rVV10": {"highest_filled": -6.31, "lowest_empty": -3.49}, "HSE06-D3(BJ)": {"highest_filled": -6.71, "lowest_empty": -3.29}}, "dipole_e_Å": -1.14}, {"state": "the leaving gas", "is": "a molecule of CHF₂", "stiff_vibrations_per_cm": [1313, 3106], "bonded_neighbours_Å": {"C120": "H121 1.09, F123 1.33, F124 1.33"}, "bader_charges_e": {"C120": 1.2}, "moments_muB": {"molecule": 1.0, "C120": 0.74}, "homo_lumo_gap_eV": {"r²SCAN+rVV10": 3.58, "HSE06-D3(BJ)": 4.52}}]}, "structures": {"about": "Positions in Å of the reacting groups and the atoms that hold them, with the vacuum along +z. The minima and saddles are r²SCAN+rVV10's. The slab is periodic in its plane, so two bonded atoms may be printed a cell apart.", "the path's start": "C73 -0.88 4.61 14.65; C82 -3.55 3.07 14.65; C83 -3.55 6.16 14.65; Si85 -2.66 4.61 15.25; C120 -4.85 4.78 19.36; H121 -5.75 4.58 18.76; F122 -3.75 4.53 18.64; F123 -4.83 4.00 20.45; F124 -4.82 6.06 19.75", "the saddle": "C73 -0.87 4.61 14.65; C82 -3.55 3.07 14.66; C83 -3.55 6.15 14.66; Si85 -2.66 4.61 15.22; C120 -3.59 4.68 18.84; H121 -4.67 4.58 18.75; F122 -3.01 4.63 17.29; F123 -2.99 3.68 19.45; F124 -3.18 5.83 19.31", "the path's end": "C73 -0.89 4.61 14.65; C82 -3.55 3.08 14.65; C83 -3.55 6.15 14.65; Si85 -2.66 4.61 15.23; C120 -4.73 4.61 19.07; H121 -5.72 4.59 19.51; F122 -2.66 4.61 16.84; F123 -3.99 3.53 19.32; F124 -4.05 5.72 19.32"}, "notes_on_the_results": {"doubts": ["It ends on a hexagonally stacked bilayer, which is one of this polytype's two sorts of terrace."]}, "run_times": ["search for the step's paths with the learned potential PET-MAD and D3(BJ) (124 atoms): 1,277 s on 16 vCPUs (AMD EPYC).", "starts for a second search with the learned potential PET-MAD and D3(BJ) (124 atoms): 470 s on 8 vCPUs (AMD EPYC).", "searches for saddles and their ends with a learned potential, and not DFT (124 atoms): 31 s on one shared H100.", "single points on a second search's paths with the learned potential PET-MAD and D3(BJ) (124 atoms): 172 s on 4 vCPUs (Intel Xeon).", "search for the lowest product with the learned potential PET-MAD and D3(BJ) (124 atoms): 239 s on 16 vCPUs (AMD EPYC).", "first guesses at the step's saddles with the learned potential PET-MAD and D3(BJ) (124 atoms): 235 s on 16 vCPUs (Intel Xeon).", "relaxations with a learned potential, and not DFT (120 atoms): 6 s on one shared H100.", "checks of the proposed structures with the learned potential PET-MAD and D3(BJ) (124 atoms): 49 s on 8 vCPUs (AMD EPYC).", "single points of a molecule or a capped cluster in HSE06-D3(BJ), ωB97M-V, r²SCAN+rVV10, in a triple-zeta basis, in PySCF, 7 runs (4 to 18 atoms): 31 to 240 s each on 8 vCPUs (AMD EPYC, Intel Xeon).", "CCSD(T) of a molecule or a capped cluster in a triple-zeta basis, with MP2 in a quadruple-zeta one, in PySCF, 4 runs (13 to 18 atoms): 183 to 5,004 s each on 16 vCPUs (AMD EPYC).", "CCSD(T) of a molecule or a capped cluster in a triple-zeta basis, with MP2 in a quadruple-zeta one, in PySCF, 3 runs (4 to 14 atoms): 25 to 68 s each on 8 vCPUs (AMD EPYC, Intel Xeon)."]}